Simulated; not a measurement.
{"formula": "Y2Pt4Ga3Al", "space_group": "P-4m2", "property": "optical response and colour of a metal", "method": {"name": "r²SCAN", "program": "dft", "known_error": "In our tests on 21 metals, its reflectance near 633 nm missed the measured one by 4 percentage points in the median, but by 19 to 28 in copper, TiN and AuAl₂, and in an earlier test by 38 in VN."}, "notes": ["The spectrum is that of independent particles, without local fields or spin–orbit coupling. The free electrons' damping isn't calculated, but taken as 0.1 eV. The transitions between bands are smeared by 0.1 eV, and their lifetimes, which would smooth peaks and dips, are left out.", "A reflectance is a flat surface's at normal incidence, and the colour is that of its mirror reflection in daylight. They and ε are means over polarisations. The film is free-standing and has that mean ε, and the sunlight is AM1.5G. The sphere is far smaller than the wavelength, and a value for a range is a mean over photon energy. The dip is the lowest clear local minimum from 390 to 750 nm, and its place is only rough.", "The lowest plasmon is taken as the first energy at which ε₁ rises through zero with an ε₂ under 2, or under 5 if that zero is sharp. The strongest peak of energy loss can lie far higher. Over 8 eV ε₁ often grazes zero, so the plasmon can be many eV wide, and another zero could have counted. Its energy hasn't been tested against measurement."], "structure": {"cell": {"a": 4.105, "c": 10.81}, "sites": [["Y", "2g", 0, 0.5, 0.2516], ["Pt", "1a", 0, 0, 0], ["Pt", "1b", 0.5, 0.5, 0], ["Pt", "2g", 0, 0.5, 0.6379], ["Ga", "1c", 0.5, 0.5, 0.5], ["Ga", "2g", 0, 0.5, 0.865], ["Al", "1d", 0, 0, 0.5]], "relaxed_in": "r²SCAN", "starting_structure": "a calculated one from the Alexandria database"}, "values": {"unscreened_plasma_energy_of_free_electrons_eV": 4.31, "least_unscreened_plasma_energy_over_polarisations_eV": 2.83, "polarisation_of_plasmon_and_onset": "across c", "lowest_plasmon_eV": 14.91, "interband_onset_eV": null, "reflectance_percent": {"450 nm": 39, "550 nm": 57, "633 nm": 60, "650 nm": 60}, "permittivity_at_633_nm": {"ε1": -6.4, "ε2": 13}, "dip_in_reflectance": {"wavelength_nm": 420, "reflectance_percent": 34}, "interband_ε2": {"0.5 eV": 82, "0.75 eV": 66, "1 eV": 40, "1.25 eV": 27, "1.5 eV": 23, "2 eV": 13, "3 eV": 8.0, "5 eV": 7.2}, "plasmonic_quality_−ε1/ε2_at_633_nm": 0.49, "colour_CIELAB": {"L*": 79, "a*": -1, "b*": 17, "C*": 17}, "sunlight_absorbed_by_an_opaque_piece_percent": 37, "daylight_through_a_10_nm_film_percent": 38, "width_of_hyperbolic_range_eV": 0.0, "absorption_of_a_small_sphere_in_water_um2_per_um3": {"400 to 700 nm": 25, "700 to 1350 nm": 5.1}, "mean_interband_ε2_from_800_to_2500_nm": 46}, "ground_state": {"method": "r²SCAN", "program": "dft", "energy_above_hull_meV_per_atom": 28, "magnetic_order": "none"}, "notes_on_the_results": {"notes": ["The free electrons' plasma energy is 4.31 eV (4.9 across c and 2.8 along c). The plasmon is given for light polarised across c, where the crystal conducts best. That polarisation's ε₁ first rises through zero at 2.88 eV, but with an ε₂ of 8.6 that is too damped to count as a plasmon. The lowest zero that is sharp, or has little loss, is the plasmon at 14.91 eV.", "Up to 8 eV, the mean ε₂ of the transitions between bands has a local peak of 10 at 3.6 eV. For light polarised across c, the ε₂ of the transitions between bands is already over 1 at 0.3 eV, the lowest energy that is looked at, so no onset is given. A clear window, in which it stays under 1 just above the plasmon, is looked for only where the plasmon lies under 5 eV.", "At 633 nm, by axis, ε is −3.6 + 14i across c and −12 + 11i along c. Depending on the polarisation, it reflects 54% across c and 71% along c, a contrast of 17 points.", "Between 0.5 and 5 eV, a small sphere of it in water absorbs with its most prominent peak at 2.64 eV, where its cross-section for each volume is 34 μm² per μm³ and ε is −1.6 + 4.9i for the polarisation that absorbs most. By 5 eV that cross-section has risen further, to 60. The sphere's plasmon needs ε₁ near −3.5 and a small ε₂.", "From 4.85 eV to 5.37 eV, ε₁ is negative for one polarisation and positive for another, and that is the widest of several such stretches. But to count as hyperbolic it has to be larger in size than ε₂ in both, and no such range is 0.05 eV wide. Within that stretch it comes nearest at 5.16 eV, where ε is 1.0 + 6.9i across c and −2.2 + 7.8i along c."]}, "run_times": {"this_property": ["r²SCAN single point with independent-particle optics (10 atoms, 324 k-points, 162-point k-mesh for the optics, 155 bands, k·p interpolation between the k-points): 2.0 min on 4 vCPUs (AMD EPYC)."]}}